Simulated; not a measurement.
{"material": "amorphous SiO₂/largely crystalline HfO₂ with an oxide layer of Th", "family": "dipole layers between amorphous silica and largely crystalline hafnia", "design": {"dopant": "Th", "codopant": null, "share": 50}, "added_cations_1e14_per_cm2": {"Th": 7.26}, "method": "Learned potentials made this structure. NEP89 quenched the two films, and PET-MAD relaxed them, and then, with every mass set to 25 u, melted the middle of the stack at 5000 K, held it at 3200 K for 4.5 ps, cooled it to 1400 K in 9 ps and then to 100 K, and relaxed it. r²SCAN at 500 eV (PAW, Γ point, dipole correction) then relaxed it for up to 12 steps, towards 0.12 eV/Å. Atoms tagged 0 stayed where the potentials put them, and those tagged 2 moved as one body. The undoped stacks' and crystalline oxides' values were calculated beforehand in the DFT code, with the same PAW files. A threshold shift is the vacuum step of a blank, which is the same stack with a layer of HfO₂, less this stack's.", "check_against_measurements": "This method missed its check: for six elements, differences between mean shifts were 0.32 V off, where 0.25 was allowed and predicting no change gives 0.44. That supports a large change's direction, and not its size. The other quantities are unchecked. No measured shift was compared for Th.", "limits": "There is no silicon channel, gate metal or fixed charge, and the layer was put at the interface by hand. The potentials have no explicit long-range electrostatics. PET-MAD's energies favour large dipoles more than r²SCAN's do, so it probably exaggerates differences between layers. The slab's free faces can set its gap. The melt's height is fixed by an assumed volume for each oxide, which the added thickness mostly repeats.", "note": "This is one small glass. Its step scatters from glass to glass by 0.6 to 1.2 V, depending on the layer, so only the mean of many is a prediction. A state's shares are as the DFT code divides it among the atoms, and another division would give other shares.", "zero_of_the_shifts": "The blank only adds HfO₂ to HfO₂, which should shift nothing, yet its vacuum step lies 0.26 ± 0.05 V from that of the stack with no layer, for an unknown cause. So the zero of these shifts is unsure by about that much, and those from the blank were mostly more negative than the measured ones.", "threshold_shift_of_all_cells_V": {"mean": -0.469, "standard_error": 0.066, "cells": 127, "mean_from_the_stack_with_no_layer": -0.197}, "r2SCAN": {"vacuum_step_hafnia_less_silica_eV": 0.294, "slab_gap_eV": 3.917, "highest_filled_state_shares": {"O": 0.95, "Si": 0.0, "Hf": 0.05, "Th": 0.0}, "lowest_empty_state_shares": {"O": 0.69, "Si": 0.25, "Hf": 0.02, "Th": 0.05}, "threshold_shift_V": -1.682, "largest_force_left_eV_per_angstrom": 0.095, "dopants": {"Th": {"effective_coordination_number": 6.0, "oxygen_bond_angstrom": 2.36, "share_of_its_oxygens_on_Si": 0.23, "share_of_its_oxygens_on_Hf": 0.68}}, "Si_O_Si_bridges": 42, "oxygens_on_one_Si": 11, "O_O_bonds": 0}, "structure_from_the_learned_potentials": {"cell_angstrom": [10.5, 10.5, 30.0], "elements": "O O O Si O O Si Si O O O O O O Si O O Si Si O O O Si O O Si Si Si Si O O O Si Si O O O O O O O O O Si O Si O O O O O O Si Si Si O Si O Si O Si O O Si O Si Si O O O O O O O Hf O O O Hf O O O Hf O O O O Hf Hf Hf O Hf Hf Hf O Hf Hf O Hf O Hf Hf O O O Hf Hf O O O O O Hf O O O Hf O O O Hf Hf O Hf O Hf Hf O O O O O O O O O Hf O O O O O O O Th O O Th O Th O O O O O O O Th Th O O O Th O O O Th Th", "tags": "001010111011001110000110000011110101011110001100110011000111111100001100212122211211121222112121112111212212211112122212222121111112221122221212111111111111111111111111", "positions_angstrom": [[1.993, 1.491, 8.952], [4.124, 2.274, 7.556], [8.531, 0.798, 10.486], [9.264, 4.665, 6.031], [8.676, 8.878, 10.13], [5.684, 2.677, 5.524], [4.803, 9.877, 9.585], [3.402, 3.438, 11.412], [7.025, 2.318, 11.48], [8.797, 4.752, 7.586], [5.002, 0.722, 12.536], [1.221, 5.834, 9.892], [2.145, 7.383, 8.016], [10.11, 0.345, 8.708], [6.412, 3.884, 11.153], [8.991, 6.901, 11.705], [3.535, 3.454, 9.807], [0.971, 0.713, 7.945], [4.201, 2.12, 5.95], [4.209, 0.537, 5.588], [8.827, 8.846, 6.041], [2.251, 4.458, 11.889], [8.732, 10.234, 9.281], [0.707, 1.694, 6.662], [6.186, 9.282, 6.02], [2.077, 8.446, 6.783], [9.853, 7.606, 6.351], [4.667, 9.713, 6.408], [8.763, 2.293, 10.98], [8.181, 3.982, 15.398], [7.551, 4.682, 11.988], [6.6, 4.255, 9.56], [0.854, 7.152, 8.98], [7.545, 6.319, 12.132], [7.365, 2.613, 7.655], [4.946, 3.864, 11.81], [4.688, 10.034, 7.997], [3.557, 10.448, 10.46], [9.696, 2.565, 12.196], [0.555, 8.166, 10.238], [2.894, 2.036, 11.981], [10.065, 7.369, 7.977], [2.804, 2.816, 5.377], [7.881, 3.848, 8.573], [6.097, 0.114, 10.268], [4.971, 3.441, 17.312], [1.689, 9.894, 7.388], [1.978, 3.761, 7.654], [1.721, 6.902, 12.453], [6.31, 6.734, 11.175], [3.549, 8.567, 6.108], [7.71, 10.076, 8.044], [3.461, 0.521, 11.983], [2.161, 5.953, 11.235], [2.926, 2.761, 8.523], [8.186, 3.61, 5.358], [1.425, 3.113, 6.268], [4.898, 8.299, 9.806], [6.45, 0.641, 11.772], [8.331, 0.28, 16.16], [4.82, 7.375, 11.114], [8.481, 6.561, 17.316], [7.235, 7.666, 19.669], [9.743, 8.317, 11.235], [9.304, 6.249, 5.615], [7.235, 2.443, 6.033], [7.643, 9.903, 6.434], [7.726, 0.898, 5.742], [8.911, 3.298, 9.729], [3.685, 6.28, 10.779], [0.268, 4.088, 5.698], [0.856, 7.983, 5.799], [8.337, 4.902, 24.589], [2.03, 8.938, 19.908], [1.793, 3.149, 24.213], [6.752, 1.87, 20.702], [8.335, 1.402, 24.585], [0.321, 10.15, 22.828], [9.708, 8.399, 23.114], [4.296, 8.809, 17.763], [5.761, 10.102, 15.889], [0.319, 3.151, 22.826], [5.615, 6.529, 20.489], [3.785, 7.841, 15.085], [2.098, 5.063, 20.244], [3.044, 10.157, 22.63], [4.595, 4.836, 21.06], [1.794, 10.15, 24.215], [1.794, 6.648, 24.209], [7.044, 6.65, 24.217], [4.058, 1.384, 20.967], [0.398, 4.24, 19.428], [4.46, 8.402, 23.112], [3.964, 10.07, 20.024], [3.088, 8.402, 24.581], [7.522, 0.123, 20.661], [8.905, 6.763, 20.386], [9.537, 8.542, 20.962], [7.04, 3.149, 24.214], [9.443, 1.241, 20.995], [3.979, 0.087, 16.787], [7.922, 3.416, 20.618], [0.645, 1.401, 24.641], [0.92, 8.416, 14.998], [3.088, 4.899, 24.58], [9.707, 1.4, 23.114], [7.796, 5.952, 15.555], [5.896, 8.404, 24.642], [5.57, 3.149, 22.824], [4.427, 8.18, 20.965], [0.161, 1.332, 17.718], [6.49, 3.018, 17.666], [2.422, 8.289, 13.707], [3.046, 6.652, 22.626], [10.068, 9.207, 12.521], [5.572, 6.652, 22.827], [4.455, 1.399, 23.114], [0.647, 4.903, 24.639], [2.318, 6.833, 17.642], [8.295, 10.15, 22.631], [7.043, 10.15, 24.214], [9.706, 4.9, 23.114], [8.338, 8.4, 24.587], [4.309, 6.928, 16.92], [0.647, 8.397, 24.64], [3.298, 3.246, 20.43], [2.452, 6.966, 19.652], [0.151, 6.496, 19.275], [1.611, 3.877, 14.892], [6.205, 7.298, 16.173], [7.205, 5.249, 20.408], [8.294, 6.65, 22.631], [0.322, 6.649, 22.82], [5.895, 4.9, 24.639], [1.455, 2.578, 19.835], [9.624, 4.828, 21.019], [4.459, 4.9, 23.11], [5.894, 1.399, 24.64], [3.041, 3.146, 22.627], [3.086, 1.402, 24.59], [0.519, 4.353, 17.44], [8.292, 3.154, 22.63], [8.444, 0.133, 18.894], [5.574, 10.151, 22.821], [0.209, 6.896, 16.845], [9.97, 8.896, 17.654], [7.092, 6.613, 13.65], [6.091, 8.772, 14.252], [4.852, 4.92, 16.601], [7.594, 8.95, 17.511], [3.07, 0.582, 18.521], [7.333, 10.317, 12.811], [5.912, 10.06, 19.571], [4.49, 8.139, 12.496], [8.282, 8.466, 15.163], [2.348, 0.376, 15.772], [9.064, 3.279, 19.032], [0.27, 0.026, 19.453], [1.81, 2.47, 16.6], [4.268, 2.2, 16.458], [3.959, 3.469, 18.595], [2.57, 10.102, 12.929], [10.213, 3.91, 14.016], [9.691, 6.011, 14.899], [10.206, 1.986, 15.169], [4.384, 6.455, 18.971], [9.832, 10.031, 14.645], [8.542, 2.279, 17.029]]}, "structure_after_r2SCAN": {"cell_angstrom": [10.5, 10.5, 30.0], "elements": "O O O Si O O Si Si O O O O O O Si O O Si Si O O O Si O O Si Si Si Si O O O Si Si O O O O O O O O O Si O Si O O O O O O Si Si Si O Si O Si O Si O O Si O Si Si O O O O O O O Hf O O O Hf O O O Hf O O O O Hf Hf Hf O Hf Hf Hf O Hf Hf O Hf O Hf Hf O O O Hf Hf O O O O O Hf O O O Hf O O O Hf Hf O Hf O Hf Hf O O O O O O O O O Hf O O O O O O O Th O O Th O Th O O O O O O O Th Th O O O Th O O O Th Th", "tags": "001010111011001110000110000011110101011110001100110011000111111100001100212122211211121222112121112111212212211112122212222121111112221122221212111111111111111111111111", "positions_angstrom": [[1.993, 1.491, 8.952], [4.124, 2.274, 7.556], [8.523, 0.858, 10.444], [9.264, 4.665, 6.031], [8.706, 8.91, 10.144], [5.684, 2.677, 5.524], [4.841, 9.893, 9.574], [3.465, 3.469, 11.394], [7.068, 2.378, 11.454], [8.797, 4.752, 7.586], [5.074, 0.738, 12.474], [1.223, 5.834, 9.876], [2.145, 7.383, 8.016], [10.11, 0.345, 8.708], [6.464, 3.937, 11.145], [9.096, 6.917, 11.622], [3.579, 3.449, 9.787], [0.971, 0.713, 7.945], [4.201, 2.12, 5.95], [4.209, 0.537, 5.588], [8.827, 8.846, 6.041], [2.291, 4.478, 11.831], [8.73, 10.251, 9.285], [0.707, 1.694, 6.662], [6.186, 9.282, 6.02], [2.077, 8.446, 6.783], [9.853, 7.606, 6.351], [4.667, 9.713, 6.408], [8.819, 2.334, 10.966], [8.401, 4.218, 15.24], [7.636, 4.72, 11.945], [6.614, 4.28, 9.54], [0.854, 7.152, 8.98], [7.644, 6.356, 12.058], [7.365, 2.613, 7.655], [4.997, 3.921, 11.791], [4.688, 10.034, 7.997], [3.591, 10.453, 10.436], [9.777, 2.6, 12.155], [0.606, 8.209, 10.199], [2.967, 2.067, 11.962], [10.065, 7.369, 7.977], [2.804, 2.816, 5.377], [7.881, 3.848, 8.573], [6.124, 0.192, 10.189], [5.2, 3.682, 17.104], [1.689, 9.894, 7.388], [1.978, 3.761, 7.654], [1.798, 6.923, 12.389], [6.384, 6.721, 11.108], [3.549, 8.567, 6.108], [7.71, 10.076, 8.044], [3.525, 0.554, 11.95], [2.223, 5.974, 11.177], [2.926, 2.761, 8.523], [8.186, 3.61, 5.358], [1.425, 3.113, 6.268], [5.004, 8.315, 9.742], [6.516, 0.709, 11.686], [8.509, 0.548, 15.97], [4.894, 7.37, 11.032], [8.722, 6.784, 17.252], [7.468, 8.06, 19.508], [9.82, 8.377, 11.234], [9.304, 6.249, 5.615], [7.235, 2.443, 6.033], [7.643, 9.903, 6.434], [7.726, 0.898, 5.742], [8.945, 3.321, 9.697], [3.74, 6.288, 10.68], [0.268, 4.088, 5.698], [0.856, 7.983, 5.799], [8.588, 5.252, 24.355], [2.282, 9.241, 19.724], [2.044, 3.5, 23.979], [6.984, 2.216, 20.498], [8.586, 1.753, 24.351], [0.573, 10.501, 22.594], [9.959, 8.75, 22.88], [4.558, 9.064, 17.592], [5.969, 10.286, 15.683], [0.571, 3.502, 22.592], [5.893, 6.866, 20.3], [4.001, 8.011, 14.953], [2.349, 5.375, 20.087], [3.296, 10.508, 22.396], [4.867, 5.159, 20.832], [2.045, 10.501, 23.981], [2.045, 6.999, 23.975], [7.296, 7.0, 23.983], [4.307, 1.726, 20.736], [0.649, 4.557, 19.264], [4.711, 8.752, 22.878], [4.192, 10.405, 19.816], [3.339, 8.753, 24.347], [7.739, 0.47, 20.451], [9.149, 7.092, 20.157], [9.799, 8.88, 20.72], [7.292, 3.5, 23.98], [9.659, 1.569, 20.758], [4.192, 0.31, 16.58], [8.158, 3.753, 20.389], [0.896, 1.752, 24.407], [1.157, 8.542, 14.902], [3.339, 5.25, 24.346], [9.959, 1.751, 22.88], [8.042, 6.188, 15.484], [6.148, 8.754, 24.408], [5.821, 3.5, 22.59], [4.668, 8.514, 20.736], [0.384, 1.605, 17.536], [6.711, 3.314, 17.532], [2.598, 8.321, 13.596], [3.297, 7.002, 22.392], [10.166, 9.28, 12.487], [5.823, 7.002, 22.593], [4.706, 1.75, 22.88], [0.898, 5.253, 24.405], [2.571, 7.119, 17.523], [8.547, 10.501, 22.396], [7.294, 10.501, 23.98], [9.957, 5.251, 22.88], [8.589, 8.751, 24.353], [4.532, 7.139, 16.783], [0.898, 8.748, 24.406], [3.541, 3.577, 20.214], [2.751, 7.281, 19.534], [0.424, 6.819, 19.121], [1.85, 4.118, 14.746], [6.431, 7.523, 16.074], [7.476, 5.603, 20.143], [8.545, 7.001, 22.397], [0.573, 7.0, 22.586], [6.147, 5.251, 24.404], [1.716, 2.909, 19.598], [9.857, 5.161, 20.804], [4.71, 5.25, 22.876], [6.145, 1.75, 24.406], [3.292, 3.496, 22.392], [3.338, 1.752, 24.355], [0.804, 4.662, 17.282], [8.543, 3.504, 22.396], [8.642, 0.421, 18.682], [5.825, 10.502, 22.587], [0.452, 7.125, 16.734], [10.184, 9.196, 17.399], [7.242, 6.72, 13.562], [6.279, 8.888, 14.106], [5.07, 5.149, 16.378], [7.707, 9.249, 17.36], [3.282, 0.859, 18.299], [7.424, 10.383, 12.681], [6.127, 10.427, 19.331], [4.554, 8.167, 12.383], [8.464, 8.666, 15.053], [2.537, 0.625, 15.617], [9.316, 3.608, 18.82], [0.467, 0.237, 19.233], [2.069, 2.743, 16.492], [4.54, 2.41, 16.254], [4.118, 3.733, 18.331], [2.616, 10.154, 12.886], [10.445, 4.129, 13.874], [9.925, 6.214, 14.8], [10.444, 2.241, 15.028], [4.667, 6.73, 18.799], [10.115, 10.241, 14.678], [8.762, 2.549, 16.867]]}, "run_times": ["melt and quench of 2 cells with the learned potential PET-MAD, 64 runs (168 atoms): 2,776 to 5,001 s each on 4 vCPUs (AMD EPYC, Intel Xeon).", "r²SCAN relaxation, 127 runs (168 atoms): 162 to 802 s each on 16 vCPUs (AMD EPYC, Intel Xeon).", "HSE06 single point, 4 runs (168 atoms): 509 to 933 s each on 16 vCPUs (AMD EPYC, Intel Xeon)."]}